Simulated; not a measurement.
{"formula": "NbCuAuZn", "space_group": "P4mm", "property": "orbital make-up of the electronic states", "method": {"name": "r²SCAN, with Löwdin's projections of the states", "program": "our DFT code", "known_error": "In our tests on 61 crystals, our DFT code and VASP agreed within 0.05 eV on a centre and 1 point on a share nine times in ten, but another choice of orbitals often changes a share by 10 to 60% of itself, and typically moves a centre by 0.1 eV, or by 0.3 for an early metal's d and 0.7 for a metal's p."}, "notes": ["Our DFT code projects the states on free atoms' orbitals, made orthogonal by Löwdin's method, and our own script averages over energy, so counts and shares are approximate.", "A shell's centre is the mean energy of the middle 80% of its filled states, over all its element's atoms, and its marks are the means around their 10% and 90% points. Its count includes its share of the bonds, so a formally empty shell has one too.", "In our tests against measurement (in arXiv:1505.05245 and arXiv:2007.11150), r²SCAN put the d states of Zn and Cd 1.6 to 3.2 eV too high.", "Energies are from the Fermi level, and states are counted down to −12 eV, or −17 for Nb 4d and Zn 3d. A shell may have gaps between its marks, so its centre is a mean and needn't be a level. Weight in a distant band can pull a mark far out, and the centre too.", "Densities of states are of both spins, and are converged to about 5%, except beside narrow peaks and in dips. Those at the Fermi level are averaged over about 0.1 eV, so beside a steep edge they take in its tail.", "The rest of the states lies in shells that aren't named, such as most elements' outer s, or in no orbital, as between the atoms. Most metals' empty p shells aren't projected on, so their neighbours' counts and shares take in part of that weight.", "These states are calculated without spin–orbit coupling, which would split Au 5d."], "values": {"filled_shells": {"Nb 4d": {"electrons_per_atom": 4.4, "centre_eV": -2.09, "lower_mark_eV": -5.3, "upper_mark_eV": -0.3}, "Cu 3d": {"electrons_per_atom": 9.7, "centre_eV": -3.38, "lower_mark_eV": -4.3, "upper_mark_eV": -2.3}, "Au 5d": {"electrons_per_atom": 9.7, "centre_eV": -5.16, "lower_mark_eV": -6.8, "upper_mark_eV": -3.3}, "Zn 3d": {"electrons_per_atom": 10.0, "centre_eV": -7.7, "lower_mark_eV": -8.1, "upper_mark_eV": -6.8}}, "states_at_the_fermi_level_per_eV_per_atom": 0.66, "mean_states_per_eV_per_atom_in_ranges_from_the_fermi_level": {"−1.5 to 0 eV": 0.61, "−0.3 to 0 eV": 0.7, "0 to 0.3 eV": 0.5, "0 to 1.5 eV": 0.38}, "shares_at_the_fermi_level_percent": {"Nb 4d": 57, "Cu 3d": 8, "Au 5d": 6, "the rest": 29}, "states_at_the_fermi_level_per_eV_per_atom_of_its_element": {"Nb 4d": 1.51, "Cu 3d": 0.21, "Au 5d": 0.15, "Zn 3d": 0.008}}, "structure": {"cell": {"a": 2.862, "c": 7.344}, "sites": [["Nb", "1a", 0, 0, 0], ["Cu", "1b", 0.5, 0.5, 0.249], ["Au", "1b", 0.5, 0.5, 0.7097], ["Zn", "1a", 0, 0, 0.451]], "relaxed_in": "r²SCAN", "starting_structure": "a calculated one from the Alexandria database"}, "ground_state": {"method": "r²SCAN", "program": "our DFT code", "energy_above_hull_meV_per_atom": 67, "magnetic_order": "none"}, "notes_on_the_results": {"notes": ["Within 1.5 eV of the Fermi level the density of states, per eV and atom and averaged over about 0.1 eV, is highest (0.72) at −1.20 eV. Within 1.5 eV of the Fermi level it is lowest (0.28) at the upper end of that range."]}, "run_times": {"this_property": ["Our DFT code, r²SCAN single point with density of states (4 atoms, 720 k-points, 4,761-point k-mesh for the density of states): 24 s on 4 vCPUs (AMD EPYC)."]}}